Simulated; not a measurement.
{"formula": "Ru2IrGa4", "space_group": "I4/mmm", "property": "Mössbauer parameters", "of": {"nucleus": "193Ir"}, "method": {"name": "r²SCAN", "program": "dft", "known_error": "These runs use's own PAW data, which differ from the ground state's."}, "notes": ["Spin–orbit coupling is left out, which can move the gradients at and beside Ir. In our tests it moved some heavy elements' by next to nothing, and Bi's in Bi₂Se₃ by over half."], "structure": {"cell": {"a": 5.906, "c": 6.006}, "sites": [["Ru", "4c", 0, 0.5, 0], ["Ir", "2a", 0, 0, 0], ["Ga", "8f", 0.25, 0.25, 0.25]], "relaxed_in": "r²SCAN", "starting_structure": "a calculated one from the Alexandria database"}, "values": {"sites": {"Ir": {"isomer_shift_mm_per_s": -0.74, "quadrupole_splitting_mm_per_s": 2.55, "Vzz_1e21_V_per_m2": 16.6, "asymmetry": 0, "Vzz_axis": "along c"}}}, "ground_state": {"method": "r²SCAN", "program": "dft", "energy_above_hull_meV_per_atom": 54, "magnetic_order": "none"}, "notes_on_the_results": {"notes": ["The parameters are for atoms at rest. Velocities are for the γ ray of 73 keV. The splitting has the sign of eQVzz, for the ground level's tabulated quadrupole moment Q of +751 mb (Stone, IAEA, INDC(NDS)-0833, 2021).", "By Löwdin's projections in the DFT code, Ir's d orbitals hold 8.17 electrons, and dxy + dx²−y² − (dxz + dyz)/2 − dz² is −0.19, with z along the axis of Vzz. These counts move charge from anions to cations, so they compare only between sites with like neighbours, and to about 0.03 electron. A positive imbalance makes Vzz more positive, but uneven p orbitals, which aren't counted, often outweigh it.", "The isomer shift is against Ir metal, from the density at the nucleus by a straight line that is fitted to the measured shifts of 7 sites. So few sites make the known error itself unsure, and five of them are complex ions, which we calculated in salts of our own choice."]}, "run_times": {"this_property": ["r²SCAN single point with electric field gradients (7 atoms, 16×16×16 k-mesh): 56 s on 4 vCPUs (Intel Xeon).", "r²SCAN single point with electric field gradients on a coarser k-mesh as a check (7 atoms, 1,944 k-points): 35 s on 4 vCPUs (Intel Xeon).", "r²SCAN single point (7 atoms, 864 k-points): 18 s on 4 vCPUs (AMD EPYC).", "Together these used 7.3 vCPU-minutes."]}}